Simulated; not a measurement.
{"formula": "CuAl5S8", "space_group": "F-43m", "property": "infrared spectrum", "method": {"name": "r²SCAN, from the harmonic vibrations at Γ and the Born charges", "program": "dft", "known_error": "In our tests of r²SCAN on 200 measured infrared and Raman lines of 41 crystals, half of the frequencies were within 1.6% and nine in ten within 7%, soft ones worst, but no intensity was compared with a measurement."}, "notes": ["By symmetry, the optical modes are 3A1 + 3E, seen in Raman spectra alone; 7T2, seen in both Raman and infrared spectra; and 3T1, seen in neither.", "Only a few kinds of bond are examined in naming a mode's motion, so it may also stretch others.", "The lines are at their harmonic, transverse frequencies. Stability away from Γ wasn't calculated. Intensities are areas, averaged over directions and for a mole of the formula as it's written. A relative one has the largest as 100, and is null where symmetry forbids the line. Only the main shares of the kinetic energy are given.", "The remaining notes are on the crystal's structure and ground state.", "r²SCAN puts Cu's and Ag's filled d levels too high, so such a compound's gap is typically 0.6 to 1.1 eV too narrow, and can close."], "structure": {"cell": {"a": 9.956}, "sites": [["Cu", "4a", 0, 0, 0], ["Al", "4c", 0.25, 0.25, 0.25], ["Al", "16e", 0.6317, 0.6317, 0.6317], ["S", "16e", 0.3832, 0.3832, 0.3832], ["S", "16e", 0.8683, 0.8683, 0.8683]], "relaxed_in": "r²SCAN", "starting_structure": "a calculated one from the Materials Project"}, "values": {"infrared_active_lines": 7, "strongest_line_cm-1": 390, "its_intensity_km_per_mol": 3554, "total_intensity_km_per_mol": 8172, "highest_polar_longitudinal_frequency_cm-1": 486, "lines": [{"frequency_cm-1": 121, "symmetry": "T2", "relative_intensity": 0, "raman_active": true, "kinetic_energy": "Cu 72%, S 20%"}, {"frequency_cm-1": 135, "symmetry": "T1", "relative_intensity": null, "raman_active": false, "kinetic_energy": "Al 54%, S 46%"}, {"frequency_cm-1": 177, "symmetry": "T2", "relative_intensity": 0, "raman_active": true, "kinetic_energy": "S 53%, Al 47%"}, {"frequency_cm-1": 189, "symmetry": "E", "relative_intensity": null, "raman_active": true, "kinetic_energy": "Al 53%, S 47%"}, {"frequency_cm-1": 207, "symmetry": "T1", "relative_intensity": null, "raman_active": false, "kinetic_energy": "S 99%"}, {"frequency_cm-1": 232, "symmetry": "E", "relative_intensity": null, "raman_active": true, "kinetic_energy": "S 77%, Al 23%"}, {"frequency_cm-1": 265, "symmetry": "T2", "relative_intensity": 9, "raman_active": true, "kinetic_energy": "S 70%, Al 19%"}, {"frequency_cm-1": 319, "symmetry": "T1", "relative_intensity": null, "raman_active": false, "kinetic_energy": "S 55%, Al 45%", "motion": "stretches Al–S"}, {"frequency_cm-1": 323, "symmetry": "T2", "relative_intensity": 58, "raman_active": true, "kinetic_energy": "S 60%, Al 38%", "motion": "stretches Al–S"}, {"frequency_cm-1": 350, "symmetry": "E", "relative_intensity": null, "raman_active": true, "kinetic_energy": "S 75%, Al 25%", "motion": "stretches Al–S"}, {"frequency_cm-1": 351, "symmetry": "T2", "relative_intensity": 52, "raman_active": true, "kinetic_energy": "S 67%, Al 33%", "motion": "stretches Al–S"}, {"frequency_cm-1": 381, "symmetry": "A1", "relative_intensity": null, "raman_active": true, "kinetic_energy": "S 60%, Al 40%"}, {"frequency_cm-1": 390, "symmetry": "T2", "relative_intensity": 100, "raman_active": true, "kinetic_energy": "Al 53%, S 46%", "motion": "stretches Al–S"}, {"frequency_cm-1": 399, "symmetry": "A1", "relative_intensity": null, "raman_active": true, "kinetic_energy": "S 89%", "motion": "stretches Al–S"}, {"frequency_cm-1": 456, "symmetry": "A1", "relative_intensity": null, "raman_active": true, "kinetic_energy": "S 52%, Al 48%", "motion": "stretches Al–S"}, {"frequency_cm-1": 459, "symmetry": "T2", "relative_intensity": 9, "raman_active": true, "kinetic_energy": "Al 72%, S 28%", "motion": "stretches Al–S"}]}, "ground_state": {"method": "r²SCAN", "program": "dft", "energy_above_hull_meV_per_atom": 0, "magnetic_order": "none"}, "notes_on_the_results": {"notes": ["The Born charges, as means over directions and each element's atoms, are 0.47 for Cu, 3.08 for Al and −1.98 for S. A line's dipole needn't follow from the mean Born charges, since their principal values run from −2.83 to −1.77 for S. A flat surface's strongest phonon polariton, at which the permittivity is −1, lies at 477 cm⁻¹, and most of its motion is that of lines of higher frequency than the one at 390 cm⁻¹."]}, "run_times": {"this_property": ["r²SCAN DFPT Γ-point phonons, permittivity and Born charges with their ground state (14 atoms, 4×4×4 k-mesh, further k-points of its own for the field's response): 27 s on 16 vCPUs (AMD EPYC)."]}}